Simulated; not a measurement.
{"formula": "CuGaGeS4", "space_group": "I-4", "property": "phonon spectrum", "method": {"name": "harmonic phonons by finite displacements in r²SCAN", "program": "The DFT code for the forces and phonopy 4.13 for the interpolation, with our own scripts for the force constants and sums", "known_error": "In our tests of r²SCAN on insulators without moments, the highest optical frequency at Γ, without any longitudinal shift, was typically 1.3% from the measured one (91 crystals) and the entropy at 298 K 1.2% (62), with nine in ten within about 6 and 4%, but one soft polar mode was 30% too low."}, "notes": ["The force constants are from frozen waves at 4 distinct wavevectors, on a superlattice that is at least 10 Å across.", "The LO–TO splitting is from Born charges and ε∞ found by perturbation theory with r²SCAN.", "The optical frequencies at Γ are without the shift of the longitudinal modes.", "The sums over the modes are given whether or not the crystal survives to each temperature, and leave out anharmonicity and thermal expansion.", "An instability between the calculated wavevectors could be missed, as could a weak one to a uniform strain.", "The Debye temperature is that of a Debye spectrum with the same mean frequency, and can lie far from the usual one, which rests on the sound waves.", "The dispersion's lines are in the reciprocal axes of the conventional cell, and run from Γ up to the wave that doubles the primitive cell. A point with * is interpolated, which is least sure for the lowest branches, and can make a real mode imaginary. At ζ = 0 the longitudinal modes have their shift for that direction.", "Wavevectors q are in the reciprocal axes of the conventional cell.", "The remaining notes are on the crystal's structure and ground state.", "r²SCAN puts Cu's and Ag's filled d levels too high, so such a compound's gap is typically 0.6 to 1.1 eV too narrow, and can close."], "structure": {"cell": {"a": 5.246, "c": 10.254}, "sites": [["Cu", "2a", 0, 0, 0], ["Ga", "2c", 0, 0.5, 0.25], ["Ge", "2b", 0, 0, 0.5], ["S", "8g", 0.2367, 0.2533, 0.6278]], "relaxed_in": "r²SCAN", "starting_structure": "a calculated one, made by putting other elements into a structure from the Materials Project or the Crystallography Open Database and relaxing it with the learned potential PET-OMat"}, "values": {"has_imaginary_modes": false, "highest_frequency_cm-1": 407, "optical_frequencies_at_gamma_cm-1": [98, 98, 107, 146, 146, 175, 223, 223, 229, 238, 314, 338, 342, 342, 361, 367, 367, 383], "highest_longitudinal_frequency_at_gamma_cm-1": 407, "frequencies_at_zone_boundary_cm-1": {"q = (1/2, 0, 1/2)": [65, 84, 90, 98, 106, 112, 135, 147, 163, 208, 222, 230, 247, 307, 332, 341, 356, 365, 371, 385, 393], "q = (1/2, 1/2, 0)": [71, 73, 82, 88, 91, 100, 134, 138, 175, 220, 221, 227, 257, 323, 326, 345, 350, 363, 368, 382, 384], "q = (0, 0, 1)": [76, 76, 93, 93, 94, 131, 133, 133, 143, 222, 222, 228, 238, 317, 342, 350, 350, 369, 370, 370, 403]}, "dispersion_cm-1": {"(ζ, 0, 0)": {"ζ = 0": [0, 0, 0, 98, 98, 107, 146, 147, 175, 223, 228, 229, 238, 314, 338, 342, 356, 361, 367, 383, 390], "ζ = 1/4*": [47, 52, 66, 95, 102, 107, 140, 146, 172, 214, 223, 230, 246, 310, 335, 343, 354, 364, 372, 381, 391], "ζ = 1/2*": [76, 81, 84, 95, 108, 111, 132, 147, 165, 208, 222, 230, 249, 308, 329, 343, 357, 365, 372, 385, 392], "ζ = 3/4*": [80, 83, 90, 92, 100, 121, 131, 142, 156, 214, 223, 228, 244, 314, 331, 348, 354, 366, 370, 380, 397], "ζ = 1": [76, 76, 93, 93, 94, 131, 133, 133, 143, 222, 222, 228, 238, 317, 342, 350, 350, 369, 370, 370, 403]}, "(ζ, ζ, 0)": {"ζ = 0": [0, 0, 0, 98, 98, 107, 146, 147, 175, 223, 228, 229, 238, 314, 338, 342, 356, 361, 367, 383, 390], "ζ = 1/8*": [30, 37, 53, 98, 99, 107, 143, 145, 174, 218, 224, 230, 245, 312, 338, 341, 356, 363, 369, 381, 392], "ζ = 1/4*": [54, 68, 88, 93, 97, 105, 138, 139, 172, 212, 222, 230, 252, 309, 336, 340, 356, 364, 370, 380, 392], "ζ = 3/8*": [68, 83, 83, 92, 94, 99, 134, 137, 173, 215, 221, 230, 255, 314, 332, 343, 354, 363, 369, 381, 388], "ζ = 1/2": [71, 73, 82, 88, 91, 100, 134, 138, 175, 220, 221, 227, 257, 323, 326, 345, 350, 363, 368, 382, 384]}, "(0, 0, ζ)": {"ζ = 0": [0, 0, 0, 98, 98, 110, 146, 146, 185, 223, 223, 229, 245, 314, 342, 342, 350, 361, 367, 367, 407], "ζ = 1/4*": [25, 25, 41, 98, 98, 109, 145, 145, 181, 223, 223, 230, 244, 316, 344, 344, 348, 363, 367, 367, 406], "ζ = 1/2*": [48, 48, 75, 97, 97, 109, 140, 140, 169, 223, 223, 229, 241, 317, 344, 347, 347, 367, 368, 368, 405], "ζ = 3/4*": [67, 67, 92, 95, 95, 118, 135, 135, 155, 222, 222, 228, 239, 318, 342, 349, 349, 369, 369, 369, 403], "ζ = 1": [76, 76, 93, 93, 94, 131, 133, 133, 143, 222, 222, 228, 238, 317, 342, 350, 350, 369, 370, 370, 403]}}, "density_of_states": {"bin_width_cm-1": 25, "percent_of_modes": [0, 1, 6, 15, 7, 10, 4, 0, 9, 8, 2, 0, 5, 10, 14, 9, 0]}, "mean_frequency_cm-1": 225, "mean_frequency_by_element_cm-1": {"Cu": 118, "Ga": 180, "Ge": 206, "S": 268}, "debye_temperature_of_the_mean_frequency_K": 432, "widest_gap_cm-1": 46, "branch_groups": [{"branches": 9, "range_cm-1": [0, 185], "kinetic_energy_percent": {"S": 29, "Cu": 27, "Ga": 23, "Ge": 21}}, {"branches": 3, "range_cm-1": [207, 232], "kinetic_energy_percent": {"S": 77, "Cu": 16}}, {"branches": 1, "range_cm-1": [238, 260], "kinetic_energy_percent": {"S": 73, "Ge": 11}}, {"branches": 8, "range_cm-1": [306, 407], "kinetic_energy_percent": {"S": 79, "Ge": 12}}], "zero_point_energy_meV_per_atom": 41.9, "vibrational_free_energy_meV_per_atom": {"50 K": 42, "100 K": 39, "200 K": 23, "298 K": -1, "600 K": -118, "1000 K": -332}, "vibrational_entropy_J_per_K_mol_atoms": {"50 K": 2.7, "100 K": 8.8, "200 K": 20.0, "298 K": 28.4, "600 K": 44.7, "1000 K": 57.2}, "isochoric_heat_capacity_J_per_K_mol_atoms": {"50 K": 5.6, "100 K": 12.3, "200 K": 19.6, "298 K": 22.2, "600 K": 24.2, "1000 K": 24.7}, "isochoric_specific_heat_at_298_K_J_per_g_K": 0.465, "mean_on_site_force_constant_N_per_m": {"Cu": 65, "Ga": 180, "Ge": 245, "S": 156}, "rms_displacement_along_one_axis_at_298_K_Å": {"Cu": 0.116, "Ga": 0.094, "Ge": 0.085, "S": 0.094}, "rms_displacement_along_one_axis_at_0_K_Å": {"Cu": 0.052, "Ga": 0.044, "Ge": 0.04, "S": 0.051}, "rms_displacement_by_axis_at_298_K_Å": {"Cu": {"c": 0.12, "perpendicular to c": 0.115}, "Ga": {"c": 0.088, "perpendicular to c": 0.097}, "Ge": {"c": 0.086, "perpendicular to c": 0.085}, "S": {"c": 0.094, "perpendicular to c": 0.093}}}, "ground_state": {"method": "r²SCAN", "program": "dft", "energy_above_hull_meV_per_atom": 2, "magnetic_order": "none"}, "notes_on_the_results": {"notes": ["The zone's boundary is listed only where a wave doubles the cell. The softest mode there has 30% of its kinetic energy on S, 28% on Cu, 26% on Ga and 16% on Ge."]}, "run_times": {"this_property": ["r²SCAN single point, 13 runs (7 atoms, 6×6×6 k-mesh): 17 to 31 s each on 4 vCPUs (AMD EPYC), summing to 5.6 min.", "r²SCAN single point, 38 runs (14 atoms, 108 k-points): 11 to 19 s each on 16 vCPUs (AMD EPYC), summing to 8.3 min.", "r²SCAN DFPT permittivity and Born charges with their ground state (7 atoms, 5×5×5 k-mesh, further k-points of its own for the field's response): 12 s on 16 vCPUs (AMD EPYC).", "phonopy, phonon spectrum and thermal properties from given force constants (7 atoms): 3 s on 4 vCPUs (AMD EPYC).", "phonopy, phonon density of states from given force constants (7 atoms): 2 s on 4 vCPUs (AMD EPYC).", "phonopy, phonon dispersion from given force constants (7 atoms): 1 s on 4 vCPUs (AMD EPYC).", "Together these used 2.7 vCPU-hours."]}}